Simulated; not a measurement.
{"stack_from_the_bottom_up": "C54 TiSi2(001) | 7 atomic planes of N-terminated TiN(111) | C54 TiSi2(001)", "subject": "The electrical resistance and the adhesion of a thin crystalline layer between two conductors, as at the floor of a via in a chip's wiring.", "series": ["Conductors on both sides of 7 atomic planes of N-terminated TiN(111) (what changes is the conductor, and with it the match of the lattices)", "C54 TiSi2(001) | 7 atomic planes of N-terminated TiN(111) | another conductor (what changes is that conductor, and with it the match of the lattices)", "Liners between two crystals of C54 TiSi2(001) (what changes is the liner, which is one sheet, a film of about 1 nm, or a few such films)"], "method": {"structure": "Plane-wave PAW r²SCAN in our DFT code, at 0 K, with a smooth cutoff centred on 510 eV and no spin–orbit coupling. The slab has 139 atoms and 57 Å², with vacuum beyond it and a dipole correction. Its crystals share one plane lattice, at which each bulk was relaxed along the normal. Each lead's outer planes keep that bulk's spacing, and the upper ones move as one block. The rest was relaxed with 12 k-points in the plane and 0.2 eV of Gaussian smearing, without spin.", "search": "The learned potentials PET-MAD-XS and PET-MAD proposed forms, in 360 relaxations and short anneals. Those varied each crystal's translation and twin, and the number of each lead's atoms at its face (by whole formula units), which come from or go to its bulk. 2 of 2 independent searches ended within 0.01 J/m² of PET-MAD's lowest. r²SCAN relaxed 6 forms, and the lowest that kept both leads' crystals whole is given. The faces, their terminations and orientation, and the repeat were chosen, and not searched. The interfaces were kept sharp, so mixing and reaction weren't tried.", "resistance": "Landauer transmission at zero bias between two semi-infinite perfect crystals, from plane-wave PAW DFT in our DFT code, in r²SCAN, PBEsol and LAK (the meta-GGA of Lebeda, Aschebrock and Kümmel), all on one structure. The junction's potential comes from a slab of 238 atoms, with about 15 Å or more of each crystal, k-points that span 38 Å or more, a Gaussian smearing of 0.1 eV and no search for lower electronic states. Each crystal's potential comes from a bulk run of its own. The plane waves fade out smoothly around 510 eV in r²SCAN, 480 eV in PBEsol and 570 eV in LAK. The conductance per area, G, is averaged over the electrons' energies at 300 K, with the atoms at rest, and is summed over 777 inequivalent k-points in r²SCAN, which the program refined. With G₁ and G₂ the perfect crystals' ballistic conductances, the specific resistance is 1/G − (1/G₁ + 1/G₂)/2, a formula that takes the arriving electrons' directions to be randomised. 1 fΩ m² is 10⁻¹⁵ Ω m².", "adhesion": "The work of adhesion parts two materials. A bare lead is left with a perfect, pure face, for which any atoms come from or go to its bulk, and a film stays on its other side. The stack has the same layers from both ends, so only its upper side was parted. Each half keeps the stack's plane lattice, and was shaken and relaxed by r²SCAN, with no search for reconstructions. The energies are single points with 28 k-points and 0.15 eV of smearing, extrapolated to none, each with a search for lower electronic states, which tries other magnetic orders in r²SCAN only. PBEsol and RPBE use r²SCAN's structures, scaled evenly to their own mean volume of the two leads."}, "checks_and_errors": {"resistance": "This method missed its lab check. On sharp joins of 27 pairs of elemental metals, the main method differed from the resistances measured in cold, mostly sputtered multilayers by a factor of 1.8 on average, with 16 too high, and several off by over threefold. A magnet counted by a quarter of the sum of its two spins' resistances. Without the 4 pairs that mix most in those samples the mean factor was 1.6. Where two pairs' measurements differ by over 75%, it ordered them rightly 83% of the time. Through a layer of h-BN it was many orders of magnitude under the one measurement, whose transferred sheet may not have been in clean contact. We found no usable measurement for a conducting liner, a residue or a compound's join. As a second code, SIESTA with TBtrans repeated 88 of our smaller junctions in PBEsol, on the same structures and by the same formula. Of those, 53 had a liner or residue, and 81 were drawn at random. It gave no result on 2 more. It hadn't finished 2 more. Our DFT code's whole resistance differed from SIESTA's by a median 1.9%, and by at most 17%.", "adhesion": "Works of adhesion missed our lab check, on 12 similar pairs, nearly all with Cu. Clean cells at 0 K differed from the measurements, most of which were made hot, by 99% of their size on average (10 too high).", "our_tests_of_these_stacks": "In 12 stacks, longer leads with refined k-points moved the resistance by under 4%, but by 9% through graphene. In eight, denser k-points moved the work by under 1%. Relaxing 4 Å more of each lead moved the work by up to 3%, and the resistance by up to 4% in six joins and by 5, 9 and 21% through three crystalline films. In 11 such stacks drawn at random, a search of twice the effort from another seed found a form over 0.01 J/m² lower once, by 0.08 J/m². The match matters more: Mo(001) | TiN(001) | Mo(001) had about three times the resistance and twice the adhesion with Mo[100] along TiN[110], atom for atom, as with their cube axes aligned, at 8:9 cells. ", "limits": "The film has no vacancies or grain boundaries, and its atoms are at rest, so it lacks a real film's own resistivity, and its resistance needn't rise with its thickness. A real liner is often amorphous, off its formula or oxidised. A small repeat has no widely spaced misfit dislocations, and fixes the crystals' orientation and strain."}, "layers_in_r²SCAN": {"lower TiSi2": {"crystal": "C54", "axes_of_its_indices_A": [4.8, 8.2, 8.5], "surface_cells": 3, "principal_strains_in_the_plane_percent": [-1.3, -1.4], "strain_along_the_normal_percent": 0.4}, "TiN": {"crystal": "rock salt", "surface_cells": 7, "principal_strains_in_the_plane_percent": [3.0, 2.6], "height_from_its_lowest_atom_to_its_highest_A": 7.2, "mean_and_largest_distance_of_an_atom_from_its_crystal's_site_A": [0.05, 0.24], "least_angle_between_its_closest_rows_of_metal_or_Si_atoms_and_those_of_the_crystal_below_deg": 18}, "upper TiSi2": {"crystal": "C54", "axes_of_its_indices_A": [4.8, 8.2, 8.5], "surface_cells": 3, "principal_strains_in_the_plane_percent": [-1.3, -1.4], "strain_along_the_normal_percent": 0.4, "least_angle_between_its_closest_rows_of_metal_or_Si_atoms_and_those_of_the_crystal_below_deg": 18}, "atoms_added_to_the_lower_and_the_upper_lead's_perfect_face": [0, 0]}, "resistance": {"by_method": {"r²SCAN": {"specific_resistance_fOhm_m2": 2.99, "conductance_per_fOhm_m2": 0.2071, "perfect_crystal's_ballistic_conductance_per_fOhm_m2": 0.543, "percent_of_channels_reflected": 61.8, "program's_estimate_of_the_k_sum's_error_in_the_conductance_percent": 0.7}, "PBEsol": {"specific_resistance_fOhm_m2": 2.85, "conductance_per_fOhm_m2": 0.2129, "perfect_crystal's_ballistic_conductance_per_fOhm_m2": 0.542, "percent_of_channels_reflected": 60.7, "program's_estimate_of_the_k_sum's_error_in_the_conductance_percent": 0.7}, "LAK": {"specific_resistance_fOhm_m2": 3.04, "conductance_per_fOhm_m2": 0.2054, "perfect_crystal's_ballistic_conductance_per_fOhm_m2": 0.546, "percent_of_channels_reflected": 62.4, "program's_estimate_of_the_k_sum's_error_in_the_conductance_percent": 0.7}}, "range_across_methods_as_percent_of_their_mean": 6.3, "what_it_adds_to_a_via_of_10_by_10_nm_in_r²SCAN_ohm": 29.9}, "adhesion": {"TiN | upper TiSi2": {"work_of_adhesion_J_m2": {"r²SCAN": 2.69, "PBEsol": 3.31, "RPBE": 2.08}, "work_functions_of_the_parted_faces_in_r²SCAN_eV": {"lower half": 6.46, "upper half": 3.75}}}, "with_copper_for_comparison": {"Cu(111) | 7 atomic planes of N-terminated TiN(111) | Cu(111)": {"specific_resistance_fOhm_m2": {"r²SCAN": 2.62, "PBEsol": 2.2, "LAK": 2.89}, "work_of_adhesion_J_m2": {"r²SCAN": 1.85, "PBEsol": 2.19, "RPBE": 0.94}}}, "bonds_and_charges_in_r²SCAN": {"lower TiSi2 | TiN": {"spacing_of_the_two_first_layers_A": 1.63, "their_ranges_of_heights_A": [0.37, 0.24], "pairs_of_the_two_materials": {"Si-N": {"shortest_A": 1.81, "within_2.18_A": {"per_nm2": 10.5, "mean_A": 1.83}}, "Si-Ti": {"shortest_A": 2.91, "within_3.07_A": {"per_nm2": 10.5, "mean_A": 2.99}}, "Ti-N": {"shortest_A": 1.92, "within_2.59_A": {"per_nm2": 12.2, "mean_A": 2.22}}, "Ti-Ti": {"shortest_A": 2.75, "within_3.48_A": {"per_nm2": 12.2, "mean_A": 3.14}}}, "atoms_at_the_interface": {"lower TiSi2": {"Si": {"atoms": 6, "mean_bader_charge_e": 0.24}, "Ti": {"atoms": 3, "mean_bader_charge_e": 1.43}}, "TiN": {"N": {"atoms": 7, "mean_bader_charge_e": -1.87}}}}, "TiN | upper TiSi2": {"spacing_of_the_two_first_layers_A": 1.63, "their_ranges_of_heights_A": [0.24, 0.37], "pairs_of_the_two_materials": {"N-Si": {"shortest_A": 1.81, "within_2.18_A": {"per_nm2": 10.5, "mean_A": 1.83}}, "N-Ti": {"shortest_A": 1.92, "within_2.59_A": {"per_nm2": 12.2, "mean_A": 2.22}}, "Ti-Si": {"shortest_A": 2.91, "within_3.07_A": {"per_nm2": 10.5, "mean_A": 2.99}}, "Ti-Ti": {"shortest_A": 2.75, "within_3.48_A": {"per_nm2": 12.2, "mean_A": 3.14}}}, "atoms_at_the_interface": {"TiN": {"N": {"atoms": 7, "mean_bader_charge_e": -1.87}}, "upper TiSi2": {"Ti": {"atoms": 3, "mean_bader_charge_e": 1.43}, "Si": {"atoms": 6, "mean_bader_charge_e": 0.24}}}}, "the leads' deeper relaxed planes": {"lower TiSi2": {"Si": {"atoms": 12, "mean_bader_charge_e": -0.59}, "Ti": {"atoms": 6, "mean_bader_charge_e": 1.24}}, "upper TiSi2": {"Ti": {"atoms": 6, "mean_bader_charge_e": 1.24}, "Si": {"atoms": 12, "mean_bader_charge_e": -0.59}}}, "net_bader_charge_e_per_nm2": {"lower TiSi2": 10.5, "TiN": -20.9, "upper TiSi2": 10.5}}, "structure": {"about": "The relaxed slab. Its first 18 atoms and its next 18 are perfect crystal, which the lower and the upper lead continue.", "cell_A": [[8.1245, 0.0, 0.0], [-4.0622, 7.0644, 0.0], [0.0, 0.0, 41.0]], "atoms_A": [["Si", 2.743, 4.71, 8.638], ["Si", -1.319, 2.355, 8.638], ["Si", 2.743, 0.0, 8.638], ["Si", 1.319, 2.355, 8.638], ["Si", 5.381, 0.0, 8.638], ["Si", 5.381, 4.71, 8.638], ["Ti", 0.0, 4.71, 8.638], ["Ti", 4.062, 2.355, 8.638], ["Ti", 0.0, 0.0, 8.638], ["Si", 3.35, 3.532, 6.5], ["Si", 7.412, 1.177, 6.5], ["Si", -0.712, 5.887, 6.5], ["Si", 0.712, 3.532, 6.5], ["Si", 4.774, 1.177, 6.5], ["Si", -3.35, 5.887, 6.5], ["Ti", 2.031, 5.887, 6.5], ["Ti", -2.031, 3.532, 6.5], ["Ti", 2.031, 1.177, 6.5], ["Ti", 6.996, 1.297, 31.924], ["Ti", 2.934, 3.652, 31.924], ["Ti", -1.128, 6.007, 31.924], ["Si", 0.191, 3.652, 31.924], ["Si", 4.253, 6.007, 31.924], ["Si", 4.253, 1.297, 31.924], ["Si", 5.677, 3.652, 31.924], ["Si", 1.615, 6.007, 31.924], ["Si", 1.615, 1.297, 31.924], ["Ti", 0.903, 2.474, 34.062], ["Ti", 4.965, 4.829, 34.062], ["Ti", 4.965, 0.12, 34.062], ["Si", -0.416, 4.829, 34.062], ["Si", 7.708, 0.12, 34.062], ["Si", 3.646, 2.474, 34.062], ["Si", 6.284, 2.474, 34.062], ["Si", 2.222, 4.829, 34.062], ["Si", 2.222, 0.12, 34.062], ["Si", -0.447, 5.563, 15.115], ["Si", 3.365, 3.615, 15.061], ["Si", 7.244, 1.073, 15.065], ["Si", -3.292, 6.08, 15.058], ["Si", 0.7, 3.381, 15.09], ["Si", 4.556, 1.46, 15.131], ["Ti", 2.012, 1.2, 15.206], ["Ti", 2.092, 5.845, 15.373], ["Ti", -2.024, 3.525, 15.002], ["Si", 2.749, 2.361, 12.938], ["Si", 2.745, 7.019, 12.947], ["Si", -1.292, 4.703, 12.838], ["Si", 1.322, 0.039, 12.935], ["Si", 1.335, 4.726, 12.976], ["Si", 5.362, 2.354, 12.832], ["Ti", -0.032, 2.335, 12.936], ["Ti", 4.057, 0.002, 13.051], ["Ti", 4.099, 4.734, 12.951], ["Si", 3.351, 1.172, 10.826], ["Si", 3.336, 5.883, 10.796], ["Si", -0.698, 3.536, 10.776], ["Si", 0.716, 1.177, 10.793], ["Si", 0.717, 5.89, 10.834], ["Si", 4.758, 3.535, 10.779], ["Ti", 2.026, 3.536, 10.791], ["Ti", 6.1, 1.16, 10.775], ["Ti", -2.033, 5.9, 10.784], ["N", 0.337, 5.636, 16.767], ["N", -2.641, 6.584, 16.68], ["N", 6.717, 0.462, 16.736], ["N", 3.761, 1.386, 16.753], ["N", 0.942, 2.536, 16.696], ["N", 6.104, 3.49, 16.923], ["N", 3.156, 4.463, 16.703], ["Ti", 1.455, 4.178, 17.902], ["Ti", -1.435, 5.184, 17.824], ["Ti", 3.8, 6.182, 17.848], ["Ti", 4.947, 0.161, 17.874], ["Ti", 2.051, 1.141, 17.954], ["Ti", -0.864, 2.159, 17.832], ["Ti", 4.355, 3.209, 17.852], ["N", 2.048, 5.862, 19.063], ["N", -0.856, 6.869, 19.088], ["N", 0.298, 0.817, 19.08], ["N", 5.525, 1.828, 19.087], ["N", 2.624, 2.828, 19.084], ["N", -0.271, 3.842, 19.07], ["N", 4.959, 4.866, 19.07], ["Ti", 3.204, 4.5, 20.252], ["Ti", 0.274, 5.546, 20.283], ["Ti", -2.597, 6.536, 20.281], ["Ti", 6.718, 0.462, 20.278], ["Ti", 3.789, 1.508, 20.31], ["Ti", 0.877, 2.505, 20.301], ["Ti", -2.009, 3.504, 20.261], ["N", 3.787, 6.204, 21.474], ["N", 4.944, 0.146, 21.499], ["N", 2.034, 1.142, 21.492], ["N", -0.861, 2.167, 21.491], ["N", 4.369, 3.181, 21.478], ["N", 1.468, 4.18, 21.475], ["N", -1.43, 5.191, 21.482], ["Ti", 4.942, 4.868, 22.608], ["Ti", 2.045, 5.847, 22.687], ["Ti", -0.869, 6.891, 22.714], ["Ti", 0.302, 0.825, 22.737], ["Ti", 5.538, 1.83, 22.659], ["Ti", 2.638, 2.8, 22.71], ["Ti", -0.268, 3.85, 22.73], ["N", -2.553, 6.489, 23.883], ["N", 6.656, 0.372, 23.795], ["N", 3.837, 1.545, 23.859], ["N", 0.889, 2.519, 23.639], ["N", 6.051, 3.473, 23.866], ["N", 3.231, 4.622, 23.809], ["N", 0.276, 5.546, 23.825], ["Ti", 4.981, 4.808, 25.356], ["Ti", 4.901, 0.163, 25.189], ["Ti", 0.893, 2.483, 25.56], ["Si", 7.44, 0.445, 25.447], ["Si", 3.627, 2.394, 25.501], ["Si", -0.251, 4.935, 25.496], ["Si", 2.436, 4.548, 25.43], ["Si", -1.902, 6.993, 25.505], ["Si", 6.293, 2.627, 25.472], ["Ti", 2.939, 6.006, 27.511], ["Ti", 2.896, 1.274, 27.61], ["Ti", -1.097, 3.672, 27.626], ["Si", 0.164, 1.305, 27.724], ["Si", 4.247, 3.646, 27.624], ["Si", 0.188, 6.053, 27.615], ["Si", 5.661, 1.281, 27.586], ["Si", 1.634, 3.653, 27.73], ["Si", -2.451, 5.968, 27.627], ["Ti", 0.904, 0.107, 29.778], ["Ti", 4.969, 2.471, 29.771], ["Ti", 0.894, 4.847, 29.788], ["Si", -0.432, 2.471, 29.786], ["Si", 3.644, 4.835, 29.736], ["Si", 3.659, 0.124, 29.766], ["Si", 6.278, 0.116, 29.728], ["Si", 2.236, 2.472, 29.783], ["Si", -1.846, 4.83, 29.77]]}, "run_times": ["r²SCAN relaxation of a bulk crystal, in our DFT code, 2 runs (2 to 6 atoms): 5 to 27 s each on 8 vCPUs (AMD EPYC).", "r²SCAN relaxation of the bulk crystals on their common plane lattice, in our DFT code (2 atoms): 86 s on 16 vCPUs (AMD EPYC).", "search for the stack's forms with the learned potentials PET-MAD-XS and PET-MAD, 2 runs (139 atoms): 772 to 936 s each on 16 vCPUs (AMD EPYC).", "r²SCAN relaxation of the stack, in our DFT code, 6 runs (133 to 139 atoms): 20 to 29 s each on one H200.", "r²SCAN single point of a strained bulk crystal, in our DFT code (6 atoms): 67 s on 16 vCPUs (AMD EPYC).", "r²SCAN single point, in our DFT code, 3 runs (45 to 139 atoms): 25 to 48 s each on one H200.", "r²SCAN relaxation of one of the parted halves, in our DFT code, 2 runs (45 to 94 atoms): 15 to 19 s each on one H200.", "PBEsol relaxation of a bulk crystal, in our DFT code (6 atoms): 28 s on 16 vCPUs (AMD EPYC).", "PBEsol single point, in our DFT code, 3 runs (45 to 139 atoms): 21 to 25 s each on one H200.", "RPBE relaxation of a bulk crystal, in our DFT code (6 atoms): 38 s on 16 vCPUs (AMD EPYC).", "RPBE single point, in our DFT code, 3 runs (45 to 139 atoms): 15 to 29 s each on one H200.", "r²SCAN transmission in our DFT code, 2 runs (238 atoms): 77 to 278 s each on one H200.", "PBEsol transmission in our DFT code, 2 runs (238 atoms): 75 to 280 s each on one H200.", "LAK transmission in our DFT code, 2 runs (238 atoms): 92 to 354 s each on one H200."]}